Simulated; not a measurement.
{"step": "W(N(CH3)2)2* + H* → W(N(CH3)2)* + HN(CH3)2*", "face": "tetragonal WSi₂(112)", "about": "Part of a network of reactions for the thermal atomic layer deposition of WSi2 on itself. The slab was cut from the crystal at rev-vdW-DF2's lattice (a = 3.226, c = 7.858 Å), and is 8.4 Å thick, with its lowest 57% of atoms held and Si outermost. In rev-vdW-DF2 it had the lowest surface energy of 19 endings of 9 low-index faces that aren't polar, each in its smallest cell, at chemical potentials midway between those of the film's equilibria with its two neighbouring solids. In rev-vdW-DF2's tests of this slab with Cl, CO and an adatom, a finer k-mesh than the energies' moved an energy of adsorption by up to 0.005 eV (0.3%), a wider cell (where the site was the same) by 0.04 eV (2.4%), and more held layers by 0.09 eV (5.5%), where the percentages are of those energies' mean size. Its outer atoms shift off their symmetric places, in patterns that lie within 0.02 eV a cell of one another. The film is taken to be this form of the crystal, though it may grow in another, or be amorphous.", "method": "Plane-wave PAW DFT in our DFT code. rev-vdW-DF2 made the structures and vibrations, from starts that learned potentials proposed, and r²SCAN+rVV10, optB88-vdW and RPBE are single points on those structures. optB88-vdW is close kin to rev-vdW-DF2, so their agreement shows little, and RPBE has no dispersion, so it binds large fragments too weakly. A star marks what is adsorbed. Each fragment is alone in its cell on a clean face, where a film that grows is crowded and rough. Energies are electronic, with no zero-point energy unless they say so. The slab is W24Si60, with its lowest 48 atoms held, in a cell of 1.24 nm² by 25 Å, with a dipole correction. Its k-mesh is 2×2 shifted for structures and 3×3 for energies, which are extrapolated from a Gaussian smearing of 0.2 eV. Each energy had a search for lower electronic states. rev-vdW-DF2's also tested for a magnet, and the other methods have spin only where it found one. Wavenumbers are with the slab held still, so by the reduced mass the stretch of a bond to one of its atoms is too low, by up to about half where that atom is much the lighter. Reactants and products are each at their lowest found, and apart, from runs that aren't among those timed here. Atoms count as bonded within 1.22 times the sum of their covalent radii plus 0.1 Å, and hollows of different stacking aren't told apart.", "search": "The learned potential PET-MAD began 18 scans and 40 guesses with the bonds half made, and refined the lowest, which it also tried at 24 other places. Another learned potential climbed from 32 copies of the lowest tops. DFT tried 2 of the lowest paths, and a lower one may exist. Moves between sites and conformers are taken to be faster than the step. One calculator jumped between all these structures, which is the likely cause of any warning on its trajectory's energy.", "known_errors": ["Against 15 barriers of small molecules on Ru, Rh, Ir and NiAl, derived from measurements (three are those of functionals that match molecular beams, one of them RPBE), the mean absolute error was 0.41 eV (46% of the mean size) in rev-vdW-DF2, 0.50 (55%) in r²SCAN+rVV10, 0.35 (39%) in optB88-vdW and 0.16 (18%) in RPBE. On average rev-vdW-DF2 put the 7 from the gas 0.56 eV (77%) too low, the 5 splittings on the surface 0.29 eV (31%) too low and the 3 recombinations 0.28 eV (22%) too high. In rev-vdW-DF2, 29 differences between them of over 0.2 eV (0.87 on average) were 58% off, and 86% had the right sign. So rev-vdW-DF2 missed our pass mark (0.2 eV and 25%, with differences under 50% off and 85% right in sign). RPBE met it. Trends between faces are barely tested. No measured case had a halogen, a precursor or a large ligand, or was on Mo or a silicide.", "In all 26 whole reactions that were checked against tabulated enthalpies (of metal halides, carbonyls and RuO₄), all four methods put the way from the gaseous precursor to the film too far uphill, by a mean 1.6 to 1.9 eV a molecule (47% to 57% of the mean size). Their spread doesn't show this error, and how it's shared among the steps is unknown.", "A random 162 steps were searched again on PET-MAD alone, about three times as hard and from another seed. In rev-vdW-DF2 its top was over 0.1 eV lower (about 14% of a typical barrier) in 24, and that much higher in 11. Only 10 of the lower ones were converged saddles that lead to the products, and those were at most 0.5 eV lower.", "As a test of the program alone, VASP made r²SCAN+rVV10 single points on the same structures for 1099 steps of smaller fragments without spin. Its barriers differed from our DFT code's by a mean 0.004 eV (0.6% of their mean size), and by at most 0.03."], "outcome": "On the lowest proposed path DFT couldn't converge this step's saddle, so the barrier is only an estimate, which may be too high or too low. The top is no stationary point: DFT relaxed it with its reacting coordinates held where PET-MAD's path was highest, and with springs on any other bond within the adsorbate that was about to part. ", "reaction_energy_eV": {"rev-vdW-DF2": 0.43, "r²SCAN+rVV10": 0.48, "optB88-vdW": 0.47, "RPBE": -0.03, "range": "0.51 eV, 145% of their mean size (0.05 eV without RPBE)", "signs": "too near zero to tell"}, "in_rev-vdW-DF2": {"apart": {"W(N(CH3)2)2*": "W to 5 Si and 2 W; N to 1 Si (×2)", "H*": "H to 1 Si", "W(N(CH3)2)*": "W to 5 Si and 2 W", "HN(CH3)2*": "N to 1 Si"}, "at_the_top": {"bonds_to_the_slab_Å": {"W1–Si(s)": [2.48, 2.51, 2.51, 2.61, 2.62], "W1–W(s)": [3.16, 3.3], "N15–Si(s)": [1.84], "H20–Si(s)": [1.68]}, "own_bonds_Å": {"W1–N6": 1.95, "C2–N6": 1.45, "N6–C7": 1.46, "C11–N15": 1.46, "N15–C16": 1.46}, "bader_charge_e": -0.56, "bader_charges_e": {"W1": 0.55, "C2": 0.34, "N6": -1.1, "C7": 0.32, "C11": 0.32, "N15": -1.27, "C16": 0.31}, "work_function_eV": {"clean": 4.63, "with_it": 3.51}, "d_band_centre_of_the_bonded_atoms_when_clean_eV": -0.31, "largest_move_of_a_slab_atom_Å": 0.47, "wavenumbers_cm-1": "974i 57 61 64 90 108 121 125 139 144 171 195 198 222 242 256 278 288 332 408 502 539 846 906 925 1027 1029 1051 1065 1103 1107 1133 1134 1178 1218 1236 1378 1383 1403 1407 1409 1419 1427 1430 1432 1435 1449 1452 2876 2881 2890 2900 2920 2931 2948 2959 2962 2998 3010 3017"}}, "run_times": ["a search for a fragment's poses with the learned potential PET-MAD (103 atoms): 932 s on 16 vCPUs (AMD EPYC).", "a search for a step's saddles with the learned potential PET-MAD (104 atoms): 2,294 s on 16 vCPUs (AMD EPYC).", "rev-vdW-DF2 search for a saddle and its ends in our DFT code, with the learned potential PET-MAD choosing the steps, 2 runs (104 atoms): 959 to 7,737 s each on 16 vCPUs (AMD EPYC, Intel Xeon).", "rev-vdW-DF2 relaxation of a slab in our DFT code (84 atoms): 26 s on 16 vCPUs (AMD EPYC).", "rev-vdW-DF2 single point on a slab in our DFT code, with a search for lower electronic states, 3 runs (84 to 104 atoms): 16 to 247 s each on 16 vCPUs (AMD EPYC).", "r²SCAN+rVV10 single point on a slab in our DFT code, with a search for lower electronic states, 2 runs (84 to 104 atoms): 82 to 99 s each on 16 vCPUs (AMD EPYC).", "optB88-vdW single point on a slab in our DFT code, with a search for lower electronic states, 2 runs (84 to 104 atoms): 29 to 52 s each on 16 vCPUs (AMD EPYC).", "RPBE single point on a slab in our DFT code, with a search for lower electronic states, 2 runs (84 to 104 atoms): 19 to 62 s each on 16 vCPUs (AMD EPYC, Intel Xeon).", "searches for saddles and their ends with a learned potential, and not DFT (104 atoms): 10 s on one shared H100.", "rev-vdW-DF2 force constants of an adsorbate by finite differences in our DFT code, 4 runs (104 atoms): 406 to 983 s each on 16 vCPUs (AMD EPYC, Intel Xeon)."]}